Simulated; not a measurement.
{"formula": "ZrCl3", "space_group": "P6_3/mcm", "property": "electric field gradients and quadrupole couplings", "method": {"name": "r²SCAN+rVV10", "program": "dft", "known_error": "In our tests on 74 crystals, none a known magnet or with a U, 83 quadrupole couplings lay typically 10% from the measured ones, but small ones can be far off, and in four salts with nearly degenerate d orbitals Fe's Mössbauer splittings were mostly 1.6 to 3 times too large."}, "notes": ["The gradients are for atoms at rest. Vzz is the tensor's principal value of largest size. A coupling is the size of eQVzz/h, for the isotope's tabulated quadrupole moment Q (Stone, IAEA, INDC(NDS)-0833, 2021).", "The gradients are those of the magnetic state, whose order, uneven filling of the orbitals or slight distortion can give a site a gradient or an asymmetry that the structure's symmetry forbids. Where it makes a site's atoms differ, the largest is given. An NQR line leaves out the hyperfine field of that order, which would split it.", "The remaining notes are on the crystal's structure and ground state.", "Without a U, r²SCAN+rVV10 can turn an insulating oxide or halide with moments into a metal.", "r²SCAN+rVV10 can give a metal moments that are too large, or that the real one lacks, and can choose the wrong order."], "caution": "Some of these results are doubtful; see the notes after them.", "values": {"sites": {"Zr": {"Vzz_1e21_V_per_m2": -13.3, "asymmetry": 0.0, "isotope": "91Zr", "quadrupole_coupling_size_MHz": 56.6, "highest_NQR_line_MHz": 17.0}, "Cl": {"Vzz_1e21_V_per_m2": -4.17, "asymmetry": 0.41, "Vzz_axis": "at right angles to c", "isotope": "35Cl", "quadrupole_coupling_size_MHz": 8.24, "highest_NQR_line_MHz": 4.24}}}, "structure": {"cell": {"a": 6.343, "c": 6.018}, "sites": [["Zr", "2b", 0, 0, 0], ["Cl", "6g", 0.3236, 0, 0.25]], "relaxed_in": "r²SCAN+rVV10", "starting_structure": "a calculated one from the Materials Project"}, "ground_state": {"method": "r²SCAN+rVV10", "program": "dft", "energy_above_hull_meV_per_atom": 9, "magnetic_order": "ferromagnetic", "kind_of_order_is_decided_in_this_method": false}, "notes_on_the_results": {"notes": ["By Löwdin's projections, Cl's p orbital along the axis of Vzz holds 1.85 electrons, and the two across it 1.77 each on average. These counts move charge from anions to cations, so they compare only between sites with like neighbours, and to about 0.03 electron. In our tests an imbalance of under 0.2 electron followed the gradient poorly.", "At Zr, a coarser mesh of k-points may change the gradient by up to a quarter, or by 0.04 × 10²¹ V/m² where it is small.", "The remaining notes are on the crystal's structure and ground state.", "Another structure of this formula, one from the Materials Project in space group P-1, lies 5 meV per atom below the crystal."]}, "run_times": {"this_property": ["r²SCAN+rVV10 single point with electric field gradients, 2 runs (8 atoms, spin-polarised): 21 s (1,100 k-points) and 34 s (2,366 k-points) on 16 vCPUs (AMD EPYC).", "r²SCAN+rVV10 single point (8 atoms, 8×8×8 k-mesh, spin-polarised): 14 s on 16 vCPUs (AMD EPYC).", "Together these used 18 vCPU-minutes."]}}